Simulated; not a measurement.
{"formula": "Ca6MgAg5", "space_group": "P2/m", "property": "plasma frequency and Fermi velocity", "method": {"name": "r²SCAN", "program": "The DFT code and BoltzTraP2 26.3.1", "known_error": "In our tests on 28 metals, its plasma frequencies missed the measured ones by 13% in the median and were mostly too high, most of all in the magnets Fe and FeSn, at 1.7 and 2.6 times the measured."}, "notes": ["BoltzTraP2 interpolated the bands from 10946 irreducible k-points. The sums over the Fermi surface are at 300 K, without spin–orbit coupling. The plasma frequency is Drude's, unscreened. All electrons are taken to have one mean free path λ, which isn't calculated. Correlations that make electrons heavier are left out."], "values": {"plasma_frequency_eV": 5.29, "rms_fermi_velocity_1e5_m_per_s": 5.69, "resistivity_times_mean_free_path_1e-16_ohm_m2": 11.2, "lowest_plasma_frequency_eV": 4.99, "highest_plasma_frequency_eV": 5.45, "resistivity_times_mean_free_path_along_best_axis_1e-16_ohm_m2": 10.6, "resistivity_times_mean_free_path_along_worst_axis_1e-16_ohm_m2": 12.4}, "structure": {"cell": {"a": 5.24, "b": 7.503, "c": 8.301, "beta": 107.63}, "sites": [["Ca", "2i", 0, 0.2638, 0], ["Ca", "4o", 0.327, 0.2526, 0.6569], ["Mg", "1d", 0.5, 0, 0], ["Ag", "1e", 0.5, 0.5, 0], ["Ag", "2m", 0.1556, 0, 0.3065], ["Ag", "2n", 0.1697, 0.5, 0.3341]], "relaxed_in": "r²SCAN", "starting_structure": "a calculated one from the Alexandria database"}, "ground_state": {"method": "r²SCAN", "program": "dft", "energy_above_hull_meV_per_atom": 52, "magnetic_order": "none"}, "notes_on_the_results": {"notes": ["The plasma frequency is 5.45 eV at 3° from a, 5.41 along b and 4.99 at 3° from the normal to the ab plane, with a root mean square of 5.29. On their own k-mesh, these sums have 0.85 states per eV and atom at the Fermi level.", "The resistivity times λ is 10.6 × 10⁻¹⁶ Ω m² along b, 10.7 along a and 12.4 normal to the ab plane, with a harmonic mean of 11.2."]}, "run_times": {"this_property": ["r²SCAN single point with band energies, 25 runs (12 atoms, 144 k-points): from 18 s (bands at 82 k-points) to 65 s (bands at 995 k-points) on 16 vCPUs (AMD EPYC), summing to 17 min.", "BoltzTraP2, band interpolation and Boltzmann transport, 4 runs (12 atoms, 7 bands): from 6 s (82 irreducible k-points) to 22 s (1,418 irreducible k-points) on 4 vCPUs (AMD EPYC), summing to 47 s.", "BoltzTraP2, band interpolation and Boltzmann transport, 2 runs (12 atoms, 7 bands): 50 s (3,906 irreducible k-points) and 6.6 min (10,946 irreducible k-points) on 32 vCPUs.", "Together these used 8.6 vCPU-hours."]}}